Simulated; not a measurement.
{"formula": "Zn2Ge2AsP3", "space_group": "C2", "property": "point defect", "of": {"defect": "Li on Zn's site"}, "method": {"name": "r²SCAN supercell at one k-point, searched from several starting structures in PBEsol, corrected for its size, and set against HSE06's band edges", "program": "VASP 6.6.1, with our DFT code for the band edges and the permittivity, and pydefect 0.10.1 for the correction", "known_error": "Twenty-four acceptors' levels were 0.26 eV from measured ones on average, and mostly too deep; formation energies were 0.5 eV off for Schottky and Frenkel pairs, nearly all in halides, and a like calculation of neutral oxygen vacancies was 0.8 eV off."}, "notes": ["Charges from +1 to −1 were calculated, in a supercell of 48 atoms whose images lie 10.2 Å apart. There, at one mean-value k-point, away from Γ, VASP relaxed nine defect structures with PBEsol, and then, with r²SCAN, the best at each charge that the defect held. A relaxation stops, often at its first step in the second functional, once it is predicted to gain under 4 meV more in the first or 8 meV in the second, and that gain is counted. One that runs out of steps may have up to 50 meV left. The size correction (after Kumagai and Oba) uses a static permittivity of 12.6 to 13.0 by axis.", "Only the nearest neighbours are listed, so longer bonds may be left out.", "The remaining notes are on the crystal's structure and ground state.", "The gap in r²SCAN is typically 20 to 30% too narrow, by our tests."], "caution": "Some of these results are doubtful; see the notes after them.", "values": {"host_band_gap_eV": 1.8, "stable_charges": [0, -1], "transition_levels": [{"charges": "0/-1", "above_valence_band_eV": 0.02, "below_conduction_band_eV": 1.77, "kind": "shallow acceptor"}], "formation_energy_with_fermi_level_at_valence_band_top_eV": {"0": 1.19, "-1": 1.22}, "formation_energy_with_fermi_level_in_mid_gap_eV": 0.32, "growth_for_these_energies": {"favours_the_defect": "most", "chemical_potentials_from_elements_at_0_K_eV": {"Li": -1.11, "Zn": -0.72}, "in_equilibrium_with": ["solid ZnGeAs₂ from the Materials Project", "solid GeAs₂ from the Materials Project", "solid GeAs from the Materials Project", "solid Li₅GeAs₃ from our own calculations"]}}, "structure": {"cell": {"a": 12.142, "b": 5.493, "c": 5.511, "beta": 116.76}, "sites": [["Zn", "4c", 0.1291, 0, 0.8699], ["Ge", "4c", 0.1263, 0.5134, 0.381], ["As", "2a", 0, 0.2564, 0], ["P", "2b", 0, 0.7553, 0.5], ["P", "4c", 0.2501, 0.2594, 0.7441]], "relaxed_in": "r²SCAN", "starting_structure": "a calculated one from the Open Quantum Materials Database"}, "ground_state": {"method": "r²SCAN", "program": "our DFT code", "energy_above_hull_meV_per_atom": 4, "magnetic_order": "none"}, "notes_on_the_results": {"notes": ["Aligned by the mean electrostatic potential, HSE06's valence-band top lies 0.26 eV below r²SCAN's, and its conduction-band bottom 0.18 eV above r²SCAN's, whose gap is 1.36 eV with the supercell's settings. Unless it is said below, a deep level stays put while those edges move, so its depth changes by that edge's shift.", "The level (0/−1) is shallow: no deeper state of its hole was found by a search that began in PBEsol, and a hydrogen-like model with a calculated band mass of 0.28 free-electron masses binds it by roughly 0.023 eV.", "At a charge of −1, it has 3 P at 2.37 Å and 1 As at 2.43 Å, where Zn had 3 P at 2.36 Å and 1 As at 2.44 Å.", "These energies put the crystal 4 meV per atom above its competing phases of other formulas, which is within the functional's error, so it is taken as level with them, which narrows the chemical potentials' range or fixes them.", "With the Fermi level at the valence-band top, the formation energy is 2.99 eV at a charge of +1. By these runs that charge is never stable, and in a larger cell the defect may not keep it.", "With the Fermi level less than 0.58 eV below the conduction-band bottom its energy is below zero, so it would form until it had pushed the Fermi level back."]}, "run_times": {"this_property": ["Our DFT code, r²SCAN single point (8 atoms, 60 k-points): 5 s on 4 vCPUs (AMD EPYC 9R45).", "Our DFT code, HSE06 single point with band energies (8 atoms, 5×5×5 k-mesh, bands at 4 k-points): 97 s on 16 vCPUs (AMD EPYC).", "Our DFT code, r²SCAN single point with band energies (8 atoms, 128 k-points, bands at 4 k-points): 7 s on 4 vCPUs (AMD EPYC 9R45).", "Our DFT code, r²SCAN DFPT Γ-point phonons, permittivity and Born charges with their ground state (8 atoms, 96 k-points, 384-point k-mesh for the density and further k-points of its own for the field's response): 97 s on 16 vCPUs (AMD EPYC).", "pydefect, finite-size charge corrections, 8 runs: 2 to 3 s each on 4 vCPUs (AMD EPYC), summing to 18 s.", "Its runs, timed or not, include those on the perfect crystal, and any on an element, but not those behind its hull of competing phases."]}}